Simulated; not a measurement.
{"formula": "TiMnIr6", "space_group": "P4/mmm", "property": "Mössbauer parameters", "of": {"nucleus": "193Ir"}, "method": {"name": "r²SCAN", "program": "dft", "known_error": "These runs use the DFT code's usual PAW data, as the ground state did."}, "notes": ["The hyperfine field rests on the calculated magnetic order, leaves out its orbital and dipolar parts, which can be as large, and isn't given as a value. It has hardly been tested at this nucleus, and may be several times off.", "Spin–orbit coupling is left out, which can move the gradients at and beside Ir. In our tests it moved some heavy elements' by next to nothing, and Bi's in Bi₂Se₃ by over half.", "The gradients are those of the magnetic state, whose order, uneven filling of the orbitals or slight distortion can give a site a gradient or an asymmetry that the structure's symmetry forbids.", "The remaining notes are on the crystal's structure and ground state.", "r²SCAN can give a metal moments that are too large, or that the real one lacks, and can choose the wrong order."], "structure": {"cell": {"a": 5.43, "c": 3.832}, "sites": [["Ti", "1a", 0, 0, 0], ["Mn", "1c", 0.5, 0.5, 0], ["Ir", "2f", 0, 0.5, 0], ["Ir", "4k", 0.2526, 0.2526, 0.5]], "relaxed_in": "r²SCAN", "starting_structure": "a calculated one from the Alexandria database"}, "values": {"sites": {"Ir1": {"isomer_shift_mm_per_s": 0.61, "quadrupole_splitting_mm_per_s": 0.96, "Vzz_1e21_V_per_m2": 6.07, "asymmetry": 0.38, "Vzz_axis": "at right angles to c (towards a neighbouring Ti)", "contact_hyperfine_field_T": null}, "Ir2": {"isomer_shift_mm_per_s": 0.6, "quadrupole_splitting_mm_per_s": -0.62, "Vzz_1e21_V_per_m2": -3.98, "asymmetry": 0.28, "Vzz_axis": "at right angles to c", "contact_hyperfine_field_T": null}}, "mean_isomer_shift_mm_per_s": 0.6}, "ground_state": {"method": "r²SCAN", "program": "dft", "energy_above_hull_meV_per_atom": 20, "magnetic_order": "antiferromagnetic"}, "notes_on_the_results": {"notes": ["The parameters are for atoms at rest. Velocities are for the γ ray of 73 keV. The splitting has the sign of eQVzz, for the ground level's tabulated quadrupole moment Q of +751 mb (Stone, IAEA, INDC(NDS)-0833, 2021). A site's number counts its element's sites in the structure's order.", "At Ir1 the calculation gives a contact hyperfine field of zero.", "At Ir2 the calculation gives a contact hyperfine field of size 12.5 T.", "By Löwdin's projections in the DFT code, Ir1's d orbitals hold 7.93 electrons, and dxy + dx²−y² − (dxz + dyz)/2 − dz² is −0.06, with z along the axis of Vzz; Ir2's d orbitals hold 7.94 electrons, and dxy + dx²−y² − (dxz + dyz)/2 − dz² is +0.10, with z along the axis of Vzz. These counts move charge from anions to cations, so they compare only between sites with like neighbours, and to about 0.03 electron. A positive imbalance makes Vzz more positive, but uneven p orbitals, which aren't counted, often outweigh it.", "The isomer shift is against Ir metal, from the density at the nucleus by a straight line that is fitted to the measured shifts of 7 sites. So few sites make the known error itself unsure, and five of them are complex ions, which we calculated in salts of our own choice."]}, "run_times": {"this_property": ["r²SCAN single point with electric field gradients (16 atoms, 792 k-points, spin-polarised): 96 s on 16 vCPUs (Intel Xeon).", "r²SCAN single point with electric field gradients on a coarser k-mesh as a check (16 atoms, 400 k-points, spin-polarised): 2.8 min on 4 vCPUs (Intel Xeon).", "r²SCAN single point (16 atoms, 400 k-points, spin-polarised): 33 s on 16 vCPUs (AMD EPYC).", "Together these used 45 vCPU-minutes."]}}